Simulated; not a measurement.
{"material": "amorphous Si₉₃Al₇ oxynitride with 61% N", "nominal_atomic_percent": {"Al": 2.79, "N": 36.66, "O": 23.44, "Si": 37.11}, "how_its_cells_were_made": "The learned potential PET-MAD-S 1.6 cooled 6 melts of about 101 atoms (starting temperature 4000 to 4400 K) at 88 to 96 K/ps, with its pressure corrected to DFT's, to 45% of their starting temperature, and then to 300 K in a few ps. VASP, in r²SCAN+rVV10 without spin, then relaxed each glass's atoms and volume at 0 K. Springs kept the hot anions from pairing. So fast a quench leaves more disorder than a real glass has, and the composition may really crystallise or unmix.", "cell": "Number 5 of 6. One cell's values scatter about the glass's.", "atoms_in_the_cell": {"Al": 3, "N": 37, "O": 23, "Si": 37}, "structure": {"method": "A learned potential's quench, last relaxed in r²SCAN+rVV10 by our DFT code.", "cubic_cell_side_angstrom": 10.557, "positions_angstrom": {"Al": [[8.23, 8.02, 1.39], [1.61, 0.68, 0.6], [3.37, 2.3, 9.66]], "N": [[0.99, 7.41, 7.43], [4.52, 6.17, 3.94], [5.53, 4.79, 1.76], [2.99, 3.73, 8.52], [0.73, 10.5, 9.67], [5.24, 10.14, 1.72], [5.97, 7.8, 2.14], [2.8, 3.81, 5.58], [2.64, 1.0, 4.79], [8.99, 9.53, 0.54], [2.19, 9.41, 5.8], [5.17, 2.55, 10.52], [7.26, 1.88, 5.07], [7.28, 1.15, 0.35], [10.55, 10.55, 4.1], [5.2, 5.14, 9.26], [2.33, 6.83, 4.78], [10.34, 1.45, 1.15], [0.75, 3.05, 6.66], [10.14, 4.31, 0.41], [5.08, 0.26, 6.14], [5.92, 2.07, 2.65], [2.7, 9.25, 8.4], [9.24, 5.63, 8.44], [8.74, 6.36, 0.69], [0.76, 2.56, 3.72], [7.4, 3.92, 10.05], [0.14, 7.81, 4.63], [0.42, 0.46, 6.97], [8.38, 4.55, 5.64], [0.96, 6.29, 2.17], [1.05, 7.92, 10.34], [3.18, 7.88, 2.05], [4.36, 9.01, 4.21], [3.32, 3.11, 2.67], [8.57, 1.06, 2.74], [4.4, 5.46, 6.85]], "O": [[5.4, 9.88, 8.76], [1.83, 2.44, 0.06], [2.16, 0.68, 2.22], [6.49, 3.69, 7.15], [9.51, 8.45, 8.79], [6.86, 9.95, 4.1], [5.25, 3.91, 4.47], [2.87, 6.47, 9.07], [0.52, 5.06, 4.89], [9.55, 5.51, 3.17], [0.67, 8.93, 2.16], [7.37, 10.3, 6.81], [4.28, 8.39, 10.3], [3.44, 0.47, 10.26], [9.1, 7.12, 6.47], [8.77, 8.45, 2.97], [2.63, 1.42, 7.99], [8.02, 3.6, 3.17], [10.24, 2.41, 9.09], [6.45, 1.59, 8.35], [8.73, 2.3, 7.15], [6.91, 6.25, 7.3], [7.17, 6.06, 3.69]], "Si": [[1.17, 0.19, 5.37], [4.89, 3.45, 2.91], [4.11, 4.94, 5.19], [6.69, 0.31, 5.42], [10.26, 2.01, 7.49], [7.67, 3.07, 6.21], [8.38, 5.74, 6.9], [5.77, 4.32, 0.11], [5.74, 1.19, 1.21], [1.42, 7.9, 5.8], [0.79, 6.35, 3.94], [3.67, 5.25, 8.43], [1.58, 0.05, 8.19], [6.81, 2.29, 9.75], [7.43, 2.11, 3.38], [3.52, 7.52, 3.78], [5.86, 5.11, 7.64], [5.8, 6.13, 2.83], [1.55, 7.73, 1.45], [2.43, 1.88, 3.28], [8.75, 0.59, 1.07], [10.04, 5.59, 1.58], [10.29, 9.16, 10.04], [5.72, 9.3, 3.2], [8.27, 4.95, 3.98], [1.94, 7.75, 8.84], [3.66, 10.22, 5.27], [1.13, 3.6, 5.07], [6.01, 0.21, 7.61], [10.21, 8.95, 3.49], [3.95, 9.69, 9.41], [9.92, 7.19, 7.88], [2.4, 3.03, 7.12], [0.21, 2.77, 0.04], [10.28, 1.36, 3.03], [8.8, 5.06, 10.03], [4.57, 8.54, 1.3]]}}, "density": {"method": "The volume that VASP's r²SCAN+rVV10 gave after the learned potential's quench.", "known_error": "It was 4% from the measured density (root mean square) in 45 oxide glasses and dense films.", "g_per_cm3": 2.83}, "thermal_conductivity": {"method": "Calculated by the harmonic theory of Allen and Feldman, in r²SCAN+rVV10 without spin, by our plane-wave PAW DFT code. That relaxed the cell's atoms again at its volume, to 0.003 eV/Å, and found its force constants by perturbation theory, at 500 eV and Γ. They were interpolated to 4×4×4 wavevectors, with the long-ranged forces of the Born charges. A mode's diffusivity sums its couplings to the others by the heat flux, and we gave that sum's delta function a Gaussian's standard deviation of 1.8 meV, which is four spacings of the lower half of the modes. The modes have Bose–Einstein statistics, and the structure is frozen at every temperature. Anharmonicity, the long free paths of sound waves, any electrons' heat and a film's interfaces are left out.", "known_error": "It usually reads low, and it failed its check on films. For about 55 bulk oxide glasses at room temperature, it gave a median 0.8 of the measured value, and 0.65 to 1.1 for eight in ten. About a quarter of those were measured as diffusivities, which we multiplied by our own heat capacities. For 19 oxide and nitride films the median was 0.8 too, but that range was 0.5 to 1.6, and it predicted the changes between one laboratory's films no better than assuming none. In–Zn and In–Ga–Zn oxides read 0.45 to 0.75, and no oxide of Hf or Zr could be checked. Other temperatures are nearly unchecked, and the cold values can be much lower still, as Si₃N₄'s was at 100 K.", "cautions": ["Some of these results are doubtful; see the notes after them."], "at_300_k_w_per_m_k": 1.19, "along_x_y_and_z_at_300_k_w_per_m_k": [1.06, 1.14, 1.36], "by_temperature_w_per_m_k": {"100 K": 0.455, "150 K": 0.719, "200 K": 0.92, "250 K": 1.07, "300 K": 1.19, "400 K": 1.35, "500 K": 1.45, "600 K": 1.51}, "notes_on_the_results": {"cautions": ["In this cell, halving or doubling the Gaussian changes the value at 100 K by 11%."]}}, "dielectric_response": {"method": "Perturbation theory in r²SCAN+rVV10 by our DFT code, on a shifted 2×2×2 mesh, with the ions' part from the harmonic modes at Γ. One soft mode can dominate that part in a cell.", "known_error": "These weren't themselves checked against measurements. In 356 oxide cells both constants were a median 2% above those of a method in VASP, whose static constant erred by about 25% against measured oxides. That one was 1.6 to 1.8 times too high for five of nine films with much La or Zr, and only 0.4 to 0.6 of the four highest measured constants, those of Nb₂O₅, SrTa₂O₆, LaLuO₃ and a bismuth borate.", "electronic_dielectric_constant": 3.38, "static_dielectric_constant": 7.25, "mean_born_charges_e": {"Al": 2.89, "N": -2.27, "O": -1.89, "Si": 3.21}}, "run_times": ["r²SCAN+rVV10 relaxation, perturbation theory with a field and Allen–Feldman sums in our DFT code (100 atoms): 325 s on 16 vCPUs (AMD EPYC)."]}